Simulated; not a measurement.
{"formula": "CuIn3P2Te2", "space_group": "P-4m2", "property": "quasiparticle band gap", "method": {"name": "G₀W₀ from r²SCAN with the DFT code's correction for the incomplete basis, without phonons or spin–orbit coupling, but for the values that name the coupling", "program": "The DFT code, with the basis correction from", "known_error": "In our tests on 40 compounds of Cu, G₀W₀ from r²SCAN with the basis correction and the self-energy's diagonal alone missed 26 measured band gaps by 0.3 eV on average (by 14% in the median) and by 0.8 at worst, and was too wide in 6 and too narrow in 20. It lay from 0.19 eV below to 0.78 eV above the 14 measured optical gaps, which excitons can lower, and differed from them by 7% in the median. Spin–orbit coupling was included in those tests."}, "notes": ["For the gap with spin–orbit coupling, each band edge is moved as the coupling moves it in r²SCAN.", "The remaining notes are on the crystal's structure and ground state.", "The ground state's two gaps alone don't show whether spin–orbit coupling has inverted the bands."], "values": {"band_gap_eV": 0.76, "gap_type": "direct", "valence_top_at": "Γ", "conduction_bottom_at": "Γ", "least_direct_gap_eV": 0.76, "numerical_error_eV": 0.25, "quasiparticle_weight_at_valence_top": 0.69, "quasiparticle_weight_at_conduction_bottom": 0.73, "gap_between_the_same_states_in_r²SCAN_eV": 0.32, "gap_between_the_same_states_with_bare_exchange_eV": 7.0, "band_gap_with_spin_orbit_eV": 0.64, "least_direct_gap_with_spin_orbit_eV": 0.64}, "structure": {"cell": {"a": 4.262, "c": 12.137}, "sites": [["Cu", "1a", 0, 0, 0], ["In", "1d", 0, 0, 0.5], ["In", "2f", 0.5, 0.5, 0.2639], ["P", "2g", 0, 0.5, 0.3817], ["Te", "2g", 0, 0.5, 0.8845]], "relaxed_in": "r²SCAN+rVV10", "starting_structure": "a calculated one, made by putting other elements into a structure from the Materials Project or the Crystallography Open Database and relaxing it with the learned potential PET-OMat"}, "ground_state": {"method": "r²SCAN+rVV10", "program": "dft", "energy_above_hull_meV_per_atom": 12, "band_gap_eV": 0.31, "band_gap_with_spin_orbit_eV": 0.19, "magnetic_order": "none"}, "notes_on_the_results": {"notes": ["G₀W₀ starts from r²SCAN without rVV10, whose gap on this structure is 0.32 eV.", "On 72 k-points, with the screening and the empty bands cut off at 100 eV, G₀W₀'s gap is an unconverged 0.49 eV between the final edge states. Extrapolating the mesh, from 36 and 72 points, changes that by +0.05 eV. The DFT code's own correction for the incomplete basis, taken from two further runs on that finer mesh, one without it and one with it and with the program's own choice of bands and screening cutoff, changes it by +0.22 eV. The numerical error is about ±0.25 eV, mostly from the basis. The basis's share of that error isn't measured for this crystal, but is taken as 40% of the correction, and at least 0.25 eV.", "The compact d levels of Cu converge very slowly with the basis in GW, so where they form a band edge, the gap rests on the DFT code's correction for that basis, and may be off by a few tenths of an eV.", "With the coupling, r²SCAN's least direct gap is 0.21 eV. Its bands are taken not to be inverted, since the states on the gap's two sides don't exchange their weights on the elements.", "As is usual, this G₀W₀ takes only the self-energy's diagonal, and linearises the quasiparticle equation. The weights Z are from the runs without the basis correction.", "The DFT code gives the quasiparticle levels and their correction for the basis, and our own scripts extrapolate them in k-points and interpolate them onto a denser mesh of k-points."]}, "run_times": {"this_property": ["G₀W₀@r²SCAN quasiparticle energies with their ground state (8 atoms, 36 k-points, 551 bands, 100 eV screening cutoff): 58 s on 4 vCPUs (AMD EPYC).", "G₀W₀@r²SCAN quasiparticle energies with their ground state (8 atoms, 72 k-points, 551 bands, 100 eV screening cutoff): 43 s on 16 vCPUs (AMD EPYC).", "r²SCAN+rVV10 single point with band energies (8 atoms, 100 k-points, bands at 15 k-points): 12 s on 4 vCPUs (AMD EPYC).", "G₀W₀@r²SCAN quasiparticle energies without the basis correction, with their ground state (8 atoms, 72 k-points, 551 bands, 100 eV screening cutoff): 95 s on 4 vCPUs (Intel Xeon).", "G₀W₀@r²SCAN quasiparticle energies with the basis correction, with their ground state (8 atoms, 72 k-points, 332 bands, 100 eV screening cutoff): 78 s on 4 vCPUs (Intel Xeon).", "r²SCAN single point, 2 runs (8 atoms): 10 s (50 k-points) and 14 s (243 k-points) on 4 vCPUs (AMD EPYC).", "r²SCAN single point with band energies, 3 runs (8 atoms, 100 k-points): from 11 s (bands at 3 k-points) to 25 s (bands at 78 k-points) on 4 vCPUs (AMD EPYC), summing to 48 s.", "r²SCAN+SOC single point with band energies, 2 runs (8 atoms, 100 k-points): 12 s (bands at 9 k-points) and 13 s (with a search for the band edges over many further k-points) on 16 vCPUs (AMD EPYC).", "r²SCAN single point with band energies (8 atoms, 100 k-points, bands at 9 k-points): 10 s on 4 vCPUs (AMD EPYC).", "Together these used 40 vCPU-minutes."]}}